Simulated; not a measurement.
{"formula": "Mg3TeO6", "space_group": "R3", "property": "point defect", "of": {"defect": "interstitial Te"}, "method": {"name": "HSE06 supercell at one k-point, with the atoms held where r²SCAN left them after a search in PBEsol, and corrected for its size", "program": "VASP 6.6.1, with our DFT code for the band gap and the permittivities, and pydefect 0.10.1 for the correction"}, "notes": ["Charges from +6 to +2 were calculated, in a supercell of 80 atoms whose images lie 10.3 Å apart. There, at one mean-value k-point, away from Γ, VASP relaxed 19 defect structures with PBEsol, and then, with r²SCAN, the best at each charge that the defect held. A relaxation stops, often at its first step in the second functional, once it is predicted to gain under 4 meV more in the first or 8 meV in the second, and that gain is counted. One that runs out of steps may have up to 50 meV left. The size correction (after Kumagai and Oba) uses a static permittivity of 8.3 to 10.4 by axis.", "The remaining notes are on the crystal's structure and ground state.", "The gap in r²SCAN is typically 20 to 30% too narrow, by our tests."], "caution": "Some of these results are doubtful; see the notes after them.", "structure": {"cell": {"a": 5.146, "c": 13.839}, "sites": [["Mg", "3a", 0, 0, 0], ["Mg", "3a", 0, 0, 0.2104], ["Mg", "3a", 0, 0, 0.4938], ["Te", "3a", 0, 0, 0.6991], ["O", "9b", 0.0352, 0.6983, 0.7698], ["O", "9b", 0.0451, 0.372, 0.2761]], "relaxed_in": "r²SCAN", "starting_structure": "a calculated one from the Open Quantum Materials Database"}, "values": {"host_band_gap_eV": 5.04, "stable_charges": null, "transition_levels": [{"charges": "+6/+4", "above_valence_band_eV": null, "below_conduction_band_eV": null}, {"charges": "+4/+3", "above_valence_band_eV": 2.37, "below_conduction_band_eV": 2.67}, {"charges": "+3/+2", "above_valence_band_eV": 3.33, "below_conduction_band_eV": 1.71}, {"charges": "+2/+1", "above_valence_band_eV": null, "below_conduction_band_eV": null}, {"charges": "+1/0", "above_valence_band_eV": null, "below_conduction_band_eV": null}]}, "ground_state": {"method": "r²SCAN", "program": "our DFT code", "energy_above_hull_meV_per_atom": 10, "magnetic_order": "none"}, "notes_on_the_results": {"notes": ["VASP then ran HSE06 on five of the defect's structures and on the perfect cell, with the atoms held. Those are the states that were stable in r²SCAN or might become so, and the hybrid hasn't tested any other charge. The valence-band top is the perfect cell's highest level, moved by r²SCAN's step from its k-point to the true top, and the gap of 5.0 eV is HSE06's by our DFT code. These values leave out spin–orbit coupling, which hardly changes the ground state's gap.", "The study in r²SCAN has these doubts. At a charge of +6, but for the move of the valence-band top to HSE06's, holes are bound hardly more deeply than in the perfect crystal, if at all, and may lie on the host. So that charge isn't counted. Whether a charge more positive than +4 is stable isn't known, since that turns on an energy that this method can't give. Whether a charge more negative than +1 is stable isn't known, since that turns on an energy that this method can't give. The hybrid ran only on its structures, so a level beside a charge of +6 isn't settled here either.", "As the Fermi level rises through the gap, the defect's charge seems to go from +6 to +4, then +3, then +2, then +1, then 0. (+6/+4) isn't settled, and came out 0.13 eV above the valence-band top and 4.90 eV below the conduction-band bottom. It takes more than one electron at once (negative U), and there the charge +5 lies 0.13 eV higher. (+4/+3) lies 2.37 eV above the valence-band top and 2.67 eV below the conduction-band bottom. (+3/+2) lies 3.33 eV above the valence-band top and 1.71 eV below the conduction-band bottom. (+2/+1) isn't settled: at a charge of +1, its electron might trap itself in so polar a crystal, and no distortion that would trap it was calculated. (+1/0) isn't settled: at a charge of +1, its electron might trap itself in so polar a crystal, and no distortion that would trap it was calculated. It isn't known whether the defect can turn negative.", "Counting from the valence-band top, the study from r²SCAN's energies, in the same gap, has (+6/+4) at 0.21 eV; (+4/+3) at 2.41 eV; (+3/+2) at 3.47 eV; (+2/+1) not settled; (+1/0) not settled. Not all of that study's levels are settled.", "At a charge of +4, it has 6 O at 2.05 to 2.34 Å, and one Mg atom has moved 3.1 Å away from it. At a charge of +3, with one unpaired electron and 95% of the atoms' spin on one Te and six O, it has 6 O at 1.98 to 2.40 Å, and one Mg atom has moved 3.1 Å away from it. At a charge of +2, it has 6 O at 2.01 to 2.39 Å, and one Te atom has moved 0.7 Å away from it. At a charge of +6, it has 6 O at 1.90 to 2.03 Å, and one Mg atom has moved 3.1 Å away from it.", "That near the valence-band top, and at so high a charge, (+6/+4) may not lie in the gap at all, given the error of the correction for the cell's size. At a charge of +6 the correction for the cell's size is 10.0 eV. It takes the charge as a point, and hasn't been tested here at so high a charge, so what rests on that state is less sure than usual.", "Each charge's spin was chosen at a k-point that splits degenerate levels, and in PBEsol unless another came close there, so a higher one may be the true one. Only its likeliest places were calculated, so a lower one may have been missed. At a charge of +4, +3 and +6 it has pushed one Mg so far that it may have taken that atom's site, and left that atom as the interstitial. The two may then cost less apart. Only the nearest neighbours are listed, so longer bonds may be left out.", "HSE06 often makes so wide a gap too narrow, by a few tenths of an eV or, in the widest, by over 2 eV, so levels may lie further from one edge or both than is given, and one just inside the true gap may be missed.", "The remaining notes are on the crystal's structure and ground state.", "The crystal lies 10 meV per atom above another structure of this formula, one from the Materials Project in space group R-3."], "on_the_method": {"known_error": "This sort of defect wasn't checked systematically, but donors' levels deeper than 0.1 eV were 0.3 eV from measured ones on average, and anion vacancies' 0.5 eV."}}, "run_times": {"this_property": ["Our DFT code, r²SCAN single point (10 atoms, 98 k-points): 8 s on 4 vCPUs (Intel Xeon).", "Our DFT code, HSE06 single point with band energies (10 atoms, 4×4×4 k-mesh, bands at 2 k-points): 26 s on 16 vCPUs (Intel Xeon).", "Our DFT code, r²SCAN single point with band energies (10 atoms, 6×6×6 k-mesh, bands at 4 k-points): 10 s on 4 vCPUs (Intel Xeon).", "Our DFT code, r²SCAN DFPT Γ-point phonons, permittivity and Born charges with their ground state (10 atoms, 98 k-points, further k-points of its own for the field's response): 26 s on 16 vCPUs (Intel Xeon).", "pydefect, finite-size charge corrections, 32 runs: 2 to 3 s each on 4 vCPUs, summing to 72 s.", "Its runs, timed or not, include those on the perfect crystal, and the semilocal search for the defect's structures."]}}